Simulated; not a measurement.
{"formula": "RuAgZn", "space_group": "P4/nmm", "property": "plasma frequency and Fermi velocity", "method": {"name": "r²SCAN", "program": "The DFT code and BoltzTraP2 26.3.1", "known_error": "In our tests on 28 metals, its plasma frequencies missed the measured ones by 13% in the median and were mostly too high, most of all in the magnets Fe and FeSn, at 1.7 and 2.6 times the measured."}, "notes": ["BoltzTraP2 interpolated the bands from 546 irreducible k-points. The sums over the Fermi surface are at 300 K, without spin–orbit coupling. The plasma frequency is Drude's, unscreened. All electrons are taken to have one mean free path λ, which isn't calculated. Correlations that make electrons heavier are left out."], "structure": {"origin_choice": 2, "cell": {"a": 2.8, "c": 11.32}, "sites": [["Ru", "2c", 0.25, 0.25, 0.0718], ["Ag", "2c", 0.25, 0.25, 0.404], ["Zn", "2c", 0.25, 0.25, 0.77]], "relaxed_in": "r²SCAN", "starting_structure": "a calculated one from the Alexandria database"}, "values": {"plasma_frequency_eV": 5.04, "rms_fermi_velocity_1e5_m_per_s": 5.66, "resistivity_times_mean_free_path_1e-16_ohm_m2": 12.0, "lowest_plasma_frequency_eV": 2.85, "highest_plasma_frequency_eV": 5.83, "resistivity_times_mean_free_path_along_best_axis_1e-16_ohm_m2": 8.93, "resistivity_times_mean_free_path_along_worst_axis_1e-16_ohm_m2": 37.7}, "ground_state": {"method": "r²SCAN", "program": "dft", "energy_above_hull_meV_per_atom": 25, "magnetic_order": "none"}, "notes_on_the_results": {"notes": ["The plasma frequency is 5.83 eV in the ab plane and 2.85 along c, with a root mean square of 5.04. On their own k-mesh, these sums have 0.45 states per eV and atom at the Fermi level.", "The resistivity times λ is 8.93 × 10⁻¹⁶ Ω m² in the ab plane and 37.7 along c, with a harmonic mean of 12.0."]}, "run_times": {"this_property": ["r²SCAN single point with band energies, 4 runs (6 atoms, 484 k-points): from 16 s (bands at 98 k-points) to 25 s (bands at 320 k-points) on 4 vCPUs (AMD EPYC), summing to 86 s.", "r²SCAN single point with band energies (6 atoms, 484 k-points, bands at 546 k-points): 7 s on 16 vCPUs (AMD EPYC).", "BoltzTraP2, band interpolation and Boltzmann transport, 3 runs (6 atoms, 7 bands): from 8 s (546 irreducible k-points) to 10 s (225 irreducible k-points) on 4 vCPUs, summing to 28 s.", "Together these used 9.5 vCPU-minutes."]}}